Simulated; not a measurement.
{"formula": "Ti2VO5", "space_group": "Cmcm", "property": "magnetic moments under pressure", "method": {"name": "r²SCAN+U (U = 1.4 eV on Ti and 1 eV on V), from cells of slightly less and more volume with the shape and atoms relaxed, at 0 K", "program": "dft", "known_error": "In our tests of r²SCAN on three strongly magnetic metals, the net moment's fall with pressure was within 12% of the measured one in two of them, but three times too small in YFe₂, and in 29 crystals whose d ln m/d ln V was 1 or more, another meta-GGA found no magnetic order in half, and typically differed by a factor of two in the rest."}, "notes": ["The remaining notes are on the crystal's structure and ground state.", "r²SCAN+U can choose the wrong magnetic order, or give one to a crystal that really has none."], "caution": "The crystal's structure or ground state is in some doubt; see the notes after the results.", "structure": {"cell": {"a": 3.768, "b": 9.808, "c": 10.038}, "sites": [["Ti", "8f", 0, 0.135, 0.0634], ["V", "4c", 0, 0.808, 0.25], ["O", "4c", 0, 0.2272, 0.25], ["O", "8f", 0, 0.0463, 0.6134], ["O", "8f", 0, 0.3109, 0.5681]], "relaxed_in": "r²SCAN+U (U = 1.4 eV on Ti and 1 eV on V)", "starting_structure": "a calculated one from the Open Quantum Materials Database"}, "values": {"log_moment_slope_with_log_volume": 0.23, "hydrostatic_bulk_modulus_GPa": 190}, "ground_state": {"method": "r²SCAN+U", "program": "dft", "energy_above_hull_meV_per_atom": 32, "magnetic_order": "ferromagnetic"}, "notes_on_the_results": {"notes": ["With 2% less and more volume (steps of 0.02 in ln V), and the shape and atoms relaxed, in the same magnetic order, the pressure changes by +3.94 and −3.64 GPa, which is a bulk modulus of 190 GPa. Each 1% of volume changes a by 0.25%, b by 0.32% and c by 0.43%.", "The integral of the spin density's size, which is 0.41 μB per atom, changes by −0.44% when squeezed and by +0.46% when stretched, so d ln m/d ln V is 0.23. The net moment doesn't change.", "The remaining notes are on the crystal's structure and ground state.", "Another structure of this formula, one built by analogy in space group C2/c, lies 20 meV per atom below the crystal.", "The crystal comes out as a metal with its U, which suits insulators: a U favours moments, and an order of charges or orbitals that would open a gap can be missed."]}, "run_times": {"this_property": ["r²SCAN+U relaxation in a fixed cell, 6 runs (16 atoms, 450 k-points, spin-polarised): from 39 s (3 steps) to 59 s (5 steps) on 16 vCPUs (AMD EPYC), summing to 4.9 min."]}}